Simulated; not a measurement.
{"formula": "ZrO2", "space_group": "P2_1/c", "property": "point defect", "of": {"defect": "B on O's site", "site": ["O", "4e", 0.4313, 0.1674, 0.6551]}, "method": {"name": "HSE06 supercell at one k-point, with the atoms relaxed from where r²SCAN left them after a search in PBEsol, and corrected for its size, with r²SCAN's changes of energy in a larger supercell of 144 atoms", "program": "VASP 6.6.1, with our DFT code for the band gap and the permittivities, and pydefect 0.10.1 for the correction", "known_error": "This sort of defect wasn't checked systematically, but donors' levels deeper than 0.1 eV were 0.3 eV from measured ones on average, and anion vacancies' 0.5 eV; those tests had no larger supercell and no relaxation in the hybrid. This method failed a later check on impurities of many sorts, though it would have passed without the cases in Ge. It missed 11 of 52 measured levels, and we allowed at most a fifth. With each missed one put at a band edge, it was off by 17% of the gap on average, and a guess of mid-gap by 24%. That leaves out 54 more, which it hadn't settled or hadn't been run for. Of the 33 in hosts other than Ge it missed 2, and was off by 9%, against that guess's 24%."}, "notes": ["The remaining notes are on the crystal's structure and ground state.", "The gap in r²SCAN is typically 20 to 30% too narrow, by our tests."], "caution": "Some of these results are doubtful; see the notes after them.", "values": {"host_band_gap_eV": 5.26, "stable_charges": [3, 1, -1, -3], "further_charges_may_be_stable": true, "transition_levels": [{"charges": "+3/+1", "above_valence_band_eV": 3.68, "below_conduction_band_eV": 1.58}, {"charges": "+1/-1", "above_valence_band_eV": 4.48, "below_conduction_band_eV": 0.78}, {"charges": "-1/-3", "above_valence_band_eV": 4.72, "below_conduction_band_eV": 0.54}]}, "structure": {"cell": {"a": 5.154, "b": 5.225, "c": 5.332, "beta": 99.41}, "sites": [["Zr", "4e", 0.2239, 0.0422, 0.2903], ["O", "4e", 0.0503, 0.7427, 0.5222], ["O", "4e", 0.4313, 0.1674, 0.6551]], "relaxed_in": "r²SCAN", "starting_structure": "a measured one from the Crystallography Open Database"}, "ground_state": {"method": "r²SCAN", "program": "our DFT code", "energy_above_hull_meV_per_atom": 0, "magnetic_order": "none"}, "notes_on_the_results": {"notes": ["Charges from +3 to −3 were calculated, in a supercell of 72 atoms whose images lie 9.6 Å apart. There, at one mean-value k-point, away from Γ, VASP relaxed 106 defect structures with PBEsol, and then, with r²SCAN, the best at each charge that the defect held. A relaxation stops, often at its first step in the second functional, once it is predicted to gain under 4 meV more in the first or 8 meV in the second, and that gain is counted. One that runs out of steps may have up to 50 meV left. The size correction (after Kumagai and Oba) uses a static permittivity of 17 to 23 by axis. Each of two sites of O had its own search through the charges. The numbers here are for the site O2, on which the defect costs least in r²SCAN, to within 0.05 eV, at a charge of 0.", "VASP then relaxed the perfect cell and seven of the defect's structures in HSE06, on the same lattice. The perfect cell's atoms moved by up to 0.01 Å, which gained 0.03 eV, and the defect's structures were given the same moves beforehand. The valence-band top is the perfect cell's highest level, moved by r²SCAN's step from its k-point to the true top. The gap of 5.26 eV is HSE06's by our DFT code on r²SCAN's structure, plus the 0.05 eV by which relaxing widened it at the cell's k-point.", "With r²SCAN, VASP also relaxed the states that are stable or nearly so in a larger supercell, of 144 atoms whose images lie 12.5 Å apart, and corrected them likewise. That changed their energies by +0.04 eV at +3, +0.02 eV at +2, −0.03 eV at +1, +0.01 eV at 0, +0.03 eV at −1, +0.05 eV at −2 and +0.10 eV at −3. HSE06 wasn't run in that cell, and its energies at those charges are given the same changes.", "As the Fermi level rises through the gap, the defect's charge goes from +3 to +1, then −1, then −3. (+3/+1) lies 3.68 eV above the valence-band top and 1.58 eV below the conduction-band bottom. It takes more than one electron at once (negative U), and there the charge +2 lies 0.15 eV higher. (+1/−1) lies 4.48 eV above the valence-band top and 0.78 eV below the conduction-band bottom. It takes more than one electron at once, but there the charge 0 lies 0.09 eV higher, so near that a negative U isn't shown. (−1/−3) lies 4.72 eV above the valence-band top and 0.54 eV below the conduction-band bottom. It takes more than one electron at once (negative U), and there the charge −2 lies 0.23 eV higher.", "Counting from the valence-band top, the study from r²SCAN's energies, in HSE06's gap of 5.21 eV on r²SCAN's structure, has (+3/+1) at 3.60 eV; (+1/0) at 4.31 eV; (0/−1) at 4.34 eV; (−1/−3) at 4.57 eV.", "At a charge of −3, it has 3 Zr at 2.17 to 2.37 Å and 1 O at 2.64 Å, where O had 3 Zr at 2.06 to 2.15 Å, and lies 1.0 Å off the site. At a charge of −1, it has 1 O at 1.52 Å and 1 Zr at 2.22 Å, where O had 3 Zr at 2.06 to 2.15 Å (of which 2 Zr are now 2.30 to 2.68 Å away), and lies 1.2 Å off the site. At a charge of +1, it has 2 O at 1.51 to 1.54 Å, where O had 3 Zr at 2.06 to 2.15 Å (of which 3 Zr are now 2.53 to 2.58 Å away), and lies 1.4 Å off the site. At a charge of +3, it has 3 O at 1.49 to 1.56 Å, where O had 3 Zr at 2.06 to 2.15 Å (of which 3 Zr are now 2.50 to 2.73 Å away), and lies 1.4 Å off the site, and 2 O atoms have moved 0.7 to 0.8 Å towards the defect's site.", "The defect's own relaxation in HSE06 gained 0.02 eV at +3, 0.01 eV at +2, 0.01 eV at +1, 0.01 eV at 0, 0.02 eV at −1, 0.01 eV at −2 and 0.01 eV at −3.", "The following capture's numbers are only for information, and aren't settled, since one of its two states isn't counted as stable. At a charge of +1 the defect can capture a hole from the valence-band top, which frees 3.53 eV. The atoms then move, by 1.9 amu^½ Å in mass-weighted distance, and give 0.98 eV to phonons, so the emission peaks at 2.55 eV. Of that relaxation, 0.37 eV is the correction for the cell's size, mostly for the ions' polarisation beyond it. The motion and its forces are only those within the cell. By the forces that set off that motion, the phonons' mean energy is 73 meV, and so the Huang–Rhys factor is 13. That makes the band 0.63 eV wide at half its height in the cold, and 0.67 eV at 300 K. The two states' parabolas cross 1.7 eV up, which is the classical barrier to capture without light. Any error in HSE06's gap passes into these energies. This capture is at the level (+2/+1), 3.53 eV above the valence-band top and 1.73 eV below the conduction-band bottom. That isn't among the levels above, since the state at a charge of +2 misses being stable by 0.15 eV where it comes nearest. In that state, with one unpaired electron and 32% of the atoms' spin on one B, it has 2 O at 1.45 to 1.49 Å, where O had 3 Zr at 2.06 to 2.15 Å (of which 3 Zr are now 2.49 to 2.82 Å away), and lies 1.4 Å off the site.", "The levels on the other site are only for information, and are from r²SCAN's energies in the first supercell, counted from HSE06's valence-band top. On O1 it costs 0.34 eV more in mid-gap, and has (+3/+1) at 3.73 eV; (+1/−3) at 4.17 eV.", "No charge more positive than +3 was calculated, though it may reach one, so a level may be missing. Only the nearest neighbours are listed, so longer bonds may be left out. An element's sites are numbered in the order in which the structure lists them.", "HSE06 often makes so wide a gap too narrow, by a few tenths of an eV or, in the widest, by over 2 eV, so levels may lie further from one edge or both than is given, and one just inside the true gap may be missed.", "The functionals r²SCAN, HSE06 and DD-RSH-CAM agree that this defect can turn positive (a donor level) or negative (an acceptor level), but not on its charges: in r²SCAN it is stable at a charge of +3, +1, 0, −1 and −3; in HSE06 and DD-RSH-CAM at +3, +1, −1 and −3. A level counts here however deep it is, and needn't dope the crystal. Further charges may be stable in each. Of the levels that can be compared, (−1/−3) differs most: r²SCAN, HSE06 and DD-RSH-CAM put it 88%, 90% and 86% of the way up their gaps, and differ by 4% of the gap. These results aren't independent: each hybrid starts from r²SCAN's structures and spins and tries no other charge, and r²SCAN takes HSE06's band edges."]}, "run_times": {"this_property": ["Our DFT code, r²SCAN single point (12 atoms, 72 k-points): 8 s on 4 vCPUs (AMD EPYC).", "Our DFT code, HSE06 single point with band energies (12 atoms, 40 k-points, bands at 5 k-points): 29 s on 16 vCPUs (AMD EPYC).", "Our DFT code, r²SCAN single point with band energies (12 atoms, 126 k-points, bands at 4 k-points): 7 s on 4 vCPUs (AMD EPYC).", "Our DFT code, r²SCAN DFPT Γ-point phonons, permittivity and Born charges with their ground state (12 atoms, 72 k-points, further k-points of its own for the field's response): 28 s on 16 vCPUs (Intel Xeon).", "pydefect, finite-size charge corrections, 125 runs: 2 to 4 s each on 4 vCPUs, summing to 5.5 min.", "Its runs, timed or not, include those on the perfect crystal, and the semilocal search for the defect's structures."]}}